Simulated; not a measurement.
{"formula": "Zr3NiRh2Zn3", "space_group": "P-62m", "property": "electric field gradients and quadrupole couplings", "method": {"name": "r²SCAN", "program": "our DFT code", "known_error": "In our tests on 74 crystals, 83 quadrupole couplings of various elements lay typically 10% from the measured ones, and within 25% four times in five, though small ones can be far off."}, "notes": ["The gradients are for atoms at rest. Vzz is the tensor's principal value of largest size. A coupling is the size of eQVzz/h, for the isotope's tabulated quadrupole moment Q (Stone, IAEA, INDC(NDS)-0833, 2021).", "The gradient at Ni is less sure than the known error says. In our repeats of gradients over 0.3 × 10²¹ V/m² that passed our other checks, our DFT code's and VASP's sizes differed by over a quarter at 17 of 48 sites of Ni and 12 of 44 of Ir, against 4% of all others."], "caution": "Some of these results are doubtful; see the notes after them.", "values": {"sites": {"Zr": {"Vzz_1e21_V_per_m2": 3.0, "asymmetry": 0.38, "isotope": "91Zr", "quadrupole_coupling_size_MHz": 12.8, "highest_NQR_line_MHz": 3.73}, "Ni": {"Vzz_1e21_V_per_m2": 0.78, "asymmetry": 0.0, "isotope": "61Ni", "quadrupole_coupling_size_MHz": 3.06, "highest_NQR_line_MHz": 1.53}, "Rh": {"Vzz_1e21_V_per_m2": 11.9, "asymmetry": 0.0}, "Zn": {"Vzz_1e21_V_per_m2": 0.56, "asymmetry": 0.39, "Vzz_axis": "along c", "isotope": "67Zn", "quadrupole_coupling_size_MHz": 1.65, "highest_NQR_line_MHz": 0.48}}}, "structure": {"cell": {"a": 7.021, "c": 3.441}, "sites": [["Zr", "3f", 0.4027, 0, 0], ["Ni", "1a", 0, 0, 0], ["Rh", "2d", "1/3", "2/3", 0.5], ["Zn", "3g", 0.7514, 0, 0.5]], "relaxed_in": "r²SCAN", "starting_structure": "a calculated one from the Open Quantum Materials Database"}, "ground_state": {"method": "r²SCAN", "program": "our DFT code", "energy_above_hull_meV_per_atom": 30, "magnetic_order": "none"}, "notes_on_the_results": {"notes": ["At Zr, Ni and Rh, a coarser mesh of k-points may change the gradient by up to a quarter, or by 0.04 × 10²¹ V/m² where it is small."]}, "run_times": {"this_property": ["Our DFT code, r²SCAN single point with electric field gradients (9 atoms, 3,456 k-points): 31 s on 16 vCPUs (AMD EPYC).", "Our DFT code, r²SCAN single point with electric field gradients (9 atoms, 1,539 k-points): 52 s on 4 vCPUs (AMD EPYC).", "Together these used 12 vCPU-minutes."]}}